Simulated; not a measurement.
{"step": "TiBr3* → TiBr2* + Br*", "face": "γ-TiAl(110)", "about": "Part of a network of reactions for the thermal atomic layer deposition of TiAl on itself. The slab was cut from the crystal at rev-vdW-DF2's lattice (a = 2.808, c = 4.064 Å), and is 8.4 Å thick, with its lowest 57% of atoms held and Al outermost. Its indices are those of the usual four-atom cell, whose a is √2 times that one. In rev-vdW-DF2 it had the lowest surface energy, by only 1 to 3%, of 8 endings of 5 low-index faces that aren't polar, each in its smallest cell, at chemical potentials midway between those of the film's equilibria with its two neighbouring solids. In rev-vdW-DF2's tests of this slab with Cl, CO and an adatom, a finer k-mesh than the energies' moved an energy of adsorption by up to 0.02 eV (1.3%), a wider cell (where the site was the same) by 0.02 eV (1.4%), and more held layers by 0.09 eV (6.0%), where the percentages are of those energies' mean size. The film is taken to be this form of the crystal, though it may grow in another, or be amorphous. The clean slab has no moment in rev-vdW-DF2, but r²SCAN+rVV10 has a magnetic state that is 5 meV an atom lower, which isn't used.", "method": "Plane-wave PAW DFT in our DFT code. rev-vdW-DF2 made the structures and vibrations, from starts that learned potentials proposed, and r²SCAN+rVV10, optB88-vdW and RPBE are single points on those structures. optB88-vdW is close kin to rev-vdW-DF2, so their agreement shows little, and RPBE has no dispersion, so it binds large fragments too weakly. A star marks what is adsorbed. Each fragment is alone in its cell on a clean face, where a film that grows is crowded and rough. Energies are electronic, with no zero-point energy unless they say so. The slab is Al48Ti36, with its lowest 48 atoms held, in a cell of 1.37 nm² by 25 Å, with a dipole correction. Its k-mesh is 2×2 shifted for structures and 3×3 for energies, which are extrapolated from a Gaussian smearing of 0.2 eV. Each energy had a search for lower electronic states. rev-vdW-DF2's also tested for a magnet, and the other methods have spin only where it found one. Wavenumbers are with the slab held still, so by the reduced mass the stretch of a bond to one of its atoms is too low, by up to about half where that atom is much the lighter. Reactants and products are each at their lowest found, and apart, from runs that aren't among those timed here. Atoms count as bonded within 1.22 times the sum of their covalent radii plus 0.1 Å, and hollows of different stacking aren't told apart.", "search": "The learned potential PET-MAD began 18 scans and 40 guesses with the bonds half made, and refined the lowest, which it also tried at 24 other places. Another learned potential climbed from 32 copies of the lowest tops. DFT tried 1 of the lowest paths, and a lower one may exist. Moves between sites and conformers are taken to be faster than the step. One calculator jumped between all these structures, which is the likely cause of any warning on its trajectory's energy.", "known_errors": ["Against 15 barriers of small molecules on Ru, Rh, Ir and NiAl, derived from measurements (three are those of functionals that match molecular beams, one of them RPBE), the mean absolute error was 0.41 eV (46% of the mean size) in rev-vdW-DF2, 0.50 (55%) in r²SCAN+rVV10, 0.35 (39%) in optB88-vdW and 0.16 (18%) in RPBE. On average rev-vdW-DF2 put the 7 from the gas 0.56 eV (77%) too low, the 5 splittings on the surface 0.29 eV (31%) too low and the 3 recombinations 0.28 eV (22%) too high. In rev-vdW-DF2, 29 differences between them of over 0.2 eV (0.87 on average) were 58% off, and 86% had the right sign. So rev-vdW-DF2 missed our pass mark (0.2 eV and 25%, with differences under 50% off and 85% right in sign). RPBE met it. Trends between faces are barely tested. No measured case had a halogen, a precursor or a large ligand, or was on Mo or a silicide.", "In all 26 whole reactions that were checked against tabulated enthalpies (of metal halides, carbonyls and RuO₄), all four methods put the way from the gaseous precursor to the film too far uphill, by a mean 1.6 to 1.9 eV a molecule (47% to 57% of the mean size). Their spread doesn't show this error, and how it's shared among the steps is unknown.", "A random 162 steps were searched again on PET-MAD alone, about three times as hard and from another seed. In rev-vdW-DF2 its top was over 0.1 eV lower (about 14% of a typical barrier) in 24, and that much higher in 11. Only 10 of the lower ones were converged saddles that lead to the products, and those were at most 0.5 eV lower.", "As a test of the program alone, VASP made r²SCAN+rVV10 single points on the same structures for 1099 steps of smaller fragments without spin. Its barriers differed from our DFT code's by a mean 0.004 eV (0.6% of their mean size), and by at most 0.03."], "outcome": "The top is a saddle that was converged on DFT's forces, with a negative curvature along its mode. DFT relaxations from its two sides gave the structures before and after it. Those could stop at 0.05 eV/Å, so either may be a shelf and no true minimum.", "top_above_the_reactants_eV": {"rev-vdW-DF2": 0.35, "r²SCAN+rVV10": 0.4, "optB88-vdW": 0.32, "RPBE": 0.23, "range": "0.17 eV, 52% of their mean size (0.08 eV without RPBE)"}, "reaction_energy_eV": {"rev-vdW-DF2": 0.26, "r²SCAN+rVV10": 0.3, "optB88-vdW": 0.25, "RPBE": 0.16, "range": "0.14 eV, 58% of their mean size (0.05 eV without RPBE)", "signs": "agree"}, "rates": {"about": "By transition-state theory, at kT/h over the highest in free energy of the top and the two sides, with no tunnelling, diffusion or count of equivalent paths. Where two fragments meet, a constant is per site, and is to be multiplied by both coverages. The adsorbate's atoms vibrate harmonically on a rigid slab, with imaginary modes and those under 50 cm⁻¹ raised to that, which understates the entropy of what is loosely bound.", "°C": [200, 300, 400], "forward": {"rev-vdW-DF2_zero_point_change_to_the_top_eV": -0.01, "rev-vdW-DF2_prefactor_over_the_top_at_300_°C_per_s": "2.8e+12", "log10_rate_constant_per_s": {"rev-vdW-DF2": [8.8, 9.4, 9.9], "r²SCAN+rVV10": [8.2, 9.0, 9.5], "optB88-vdW": [9.1, 9.7, 10.1], "RPBE": [10.1, 10.5, 10.8], "range": [1.9, 1.5, 1.3], "range_without_RPBE": [0.9, 0.7, 0.6]}}, "backward": {"rev-vdW-DF2_zero_point_change_to_the_top_eV": 0.0, "rev-vdW-DF2_prefactor_over_the_top_at_300_°C_per_s": "1.4e+12", "log10_rate_constant_per_s": {"rev-vdW-DF2": [11.2, 11.3, 11.5], "r²SCAN+rVV10": [11.1, 11.3, 11.4], "optB88-vdW": [11.5, 11.6, 11.7], "RPBE": [11.5, 11.6, 11.7], "range": [0.4, 0.3, 0.3], "range_without_RPBE": [0.4, 0.3, 0.3]}}}, "in_rev-vdW-DF2": {"apart": {"TiBr3*": "Ti to 4 Al and 1 Ti; Br to 1 Al (×3)", "TiBr2*": "Ti to 4 Al and 1 Ti; Br to 1 Al (×2)", "Br*": "Br to 2 Al"}, "along_the_path": {"before": {"eV_against_the_top_on_the_structures_mesh": -0.35, "parting_Ti1–Br2_Å": 2.58, "bonded": "Ti to 4 Al and 1 Ti; Br to 1 Al (×3)"}, "top": {"eV_against_the_top_on_the_structures_mesh": 0.0, "parting_Ti1–Br2_Å": 4.32, "bonded": "Ti to 4 Al and 1 Ti; Br to 1 Al (×3)"}, "after": {"eV_against_the_top_on_the_structures_mesh": -0.02, "parting_Ti1–Br2_Å": 4.95, "bonded": "Ti to 4 Al and 1 Ti; Br to 1 Al (×3)"}}, "at_the_top": {"bonds_to_the_slab_Å": {"Ti1–Ti(s)": [2.62], "Ti1–Al(s)": [2.83, 2.85, 2.87, 2.88], "Br2–Al(s)": [2.38], "Br3–Al(s)": [2.65], "Br4–Al(s)": [2.63]}, "own_bonds_Å": {"Ti1–Br3": 2.49, "Ti1–Br4": 2.49}, "bader_charge_e": -1.14, "bader_charges_e": {"Ti1": 0.98, "Br2": -0.78, "Br3": -0.67, "Br4": -0.67}, "work_function_eV": {"clean": 4.29, "with_it": 4.78}, "d_band_centre_of_the_bonded_atoms_when_clean_eV": 1.13, "moment_of_the_cell_μB": 0.51, "largest_move_of_a_slab_atom_Å": 0.21, "wavenumbers_cm-1": "15i 29 34 41 60 80 99 121 126 161 248 298", "structure_Å": "Ti1 0.00 0.00 1.34; Br2 -2.04 -3.62 2.51; Br3 -1.56 1.43 2.64; Br4 1.60 -1.40 2.64; Ti(s) 0.00 -0.01 -1.28; Al(s) -2.11 -1.37 0.01; Al(s) 2.14 -1.43 0.06; Al(s) -2.15 1.41 0.06; Al(s) 2.09 1.39 0.03; Al(s) -2.06 -4.22 0.21"}}, "doubts": ["Some of these results are doubtful; see the notes after them."], "notes_on_the_results": {"doubts": ["TiBr3* has a moment, but r²SCAN+rVV10 would make the whole slab a magnet. So that method ran without spin, and its energy includes rev-vdW-DF2's change with spin, of -0.00 eV.", "TiBr3* has a moment in RPBE that differs from rev-vdW-DF2's by over 2 μB, so that energy may include the slab's own magnetism.", "TiBr2* has a moment, but r²SCAN+rVV10 would make the whole slab a magnet. So that method ran without spin, and its energy includes rev-vdW-DF2's change with spin, of -0.02 eV.", "TiBr2* has a moment in RPBE that differs from rev-vdW-DF2's by over 2 μB, so that energy may include the slab's own magnetism.", "The top has a moment, but r²SCAN+rVV10 would make the whole slab a magnet. So that method ran without spin, and its energy includes rev-vdW-DF2's change with spin, of -0.03 eV.", "The top has a moment in RPBE that differs from rev-vdW-DF2's by over 2 μB, so that energy may include the slab's own magnetism."]}, "run_times": ["a search for a fragment's poses with the learned potential PET-MAD (88 atoms): 690 s on 16 vCPUs (Intel Xeon).", "a search for a step's saddles with the learned potential PET-MAD (88 atoms): 719 s on 16 vCPUs (AMD EPYC).", "rev-vdW-DF2 search for a saddle and its ends in our DFT code, with the learned potential PET-MAD choosing the steps (88 atoms): 3,564 s on 16 vCPUs (AMD EPYC).", "rev-vdW-DF2 relaxation of a slab in our DFT code (84 atoms): 24 s on 16 vCPUs (AMD EPYC).", "rev-vdW-DF2 single point on a slab in our DFT code, with a search for lower electronic states, 4 runs (84 to 88 atoms): 22 to 299 s each on 16 vCPUs (AMD EPYC, Intel Xeon).", "r²SCAN+rVV10 single point on a slab in our DFT code, with a search for lower electronic states, 2 runs (84 to 88 atoms): 85 to 349 s each on 16 vCPUs (AMD EPYC, Intel Xeon).", "optB88-vdW single point on a slab in our DFT code, with a search for lower electronic states, 2 runs (84 to 88 atoms): 35 to 398 s each on 16 vCPUs (AMD EPYC, Intel Xeon).", "RPBE single point on a slab in our DFT code, with a search for lower electronic states, 2 runs (84 to 88 atoms): 26 to 1,345 s each on 16 vCPUs (AMD EPYC, Intel Xeon).", "searches for saddles and their ends with a learned potential, and not DFT (88 atoms): 8 s on one shared H100.", "rev-vdW-DF2 force constants of an adsorbate by finite differences in our DFT code (88 atoms): 407 s on 16 vCPUs (AMD EPYC)."]}